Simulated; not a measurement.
{"formula": "AlSn4", "space_group": "P2/c", "property": "Bader charges", "method": {"name": "r²SCAN, with Bader's analysis of the density", "program": "our DFT code", "known_error": "In our tests on over 100 crystals, our DFT code's and VASP's mean charges of an element differed by 0.01 e in the median, and by about 0.3 e at most, in perchlorates, where our DFT code's match a calculation with all the electrons."}, "notes": ["A Bader charge is not an oxidation state: in a salt it's usually smaller, and in an alloy it also counts how the atoms share the space.", "Our own script averages the atoms' charges, and gives any maximum of the density on a bond between two like atoms of a non-metal or metalloid to those atoms.", "Electrons between the atoms, as in an electride, count as an atom's unless the density has a maximum there.", "The values leave out spin–orbit coupling.", "The remaining notes are on the crystal's structure and ground state.", "r²SCAN puts grey tin, the reference for Sn, about 0.1 eV per atom too far below white tin, the metal (against the real difference in Mehl et al., arXiv:2010.07168). So a metal's formation energy can be about 0.1 eV too high for each Sn atom, as our fit to measured intermetallics also finds, with a wide scatter. That changes its energy above the hull only where elemental Sn is a competing phase."], "caution": "The crystal's structure or ground state is in some doubt; see the notes after the results.", "values": {"mean_charges_e": {"Al": 0.69, "Sn": -0.17}, "mean_basin_volumes_Å3": {"Al": 15.7, "Sn": 28.8}}, "structure": {"cell": {"a": 6.913, "b": 6.448, "c": 6.478, "beta": 114.96}, "sites": [["Al", "2e", 0, 0.2309, 0.25], ["Sn", "4g", 0.2618, 0.4461, 0.6699], ["Sn", "4g", 0.2939, 0.084, 0.0158]], "relaxed_in": "r²SCAN", "starting_structure": "a calculated one from the Alexandria database"}, "ground_state": {"method": "r²SCAN", "program": "our DFT code", "energy_above_hull_meV_per_atom": 199, "magnetic_order": "none"}, "notes_on_the_results": {"notes": ["The remaining notes are on the crystal's structure and ground state.", "Started from a learned potential's guess instead, DFT relaxes the crystal into another form, with space group C2/m and 27.42 Å³ per atom, which is 18 meV per atom lower, and which the energy above the hull doesn't count."]}, "run_times": {"this_property": ["Our DFT code, r²SCAN single point with Bader charges (10 atoms, 336 k-points): 17 s on 16 vCPUs (Intel Xeon)."]}}